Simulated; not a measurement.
{"formula": "GdPt2In", "space_group": "P6_3/mmc", "property": "optical response and colour of a metal", "method": {"name": "r²SCAN", "program": "dft", "known_error": "In our tests on 21 metals, its reflectance near 633 nm missed the measured one by 4 percentage points in the median, but by 19 to 28 in copper, TiN and AuAl₂, and in an earlier test by 38 in VN."}, "notes": ["The spectrum is that of independent particles, without local fields or spin–orbit coupling. The free electrons' damping isn't calculated, but taken as 0.1 eV. The transitions between bands are smeared by 0.1 eV, and their lifetimes, which would smooth peaks and dips, are left out.", "A reflectance is a flat surface's at normal incidence, and the colour is that of its mirror reflection in daylight. They and ε are means over polarisations. The film is free-standing and has that mean ε, and the sunlight is AM1.5G. The sphere is far smaller than the wavelength, and a value for a range is a mean over photon energy. The dip is the lowest clear local minimum from 390 to 750 nm, and its place is only rough.", "These are the figures of the magnetic order that is given, and can change much with that order. The plasma energy and colour can be far off if the moments are false. r²SCAN misplaces the f levels of Gd, so the transitions from or to them are unreliable.", "The lowest plasmon is taken as the first energy at which ε₁ rises through zero with an ε₂ under 2, or under 5 if that zero is sharp. The strongest peak of energy loss can lie far higher. Over 8 eV ε₁ often grazes zero, so the plasmon can be many eV wide, and another zero could have counted. Its energy hasn't been tested against measurement.", "The remaining notes are on the crystal's structure and ground state.", "r²SCAN can choose the wrong magnetic order in a metal."], "caution": "The crystal's structure or ground state is in some doubt; see the notes after the results.", "structure": {"cell": {"a": 4.564, "c": 9.092}, "sites": [["Gd", "2c", "1/3", "2/3", 0.25], ["Pt", "4f", "1/3", "2/3", 0.5899], ["In", "2a", 0, 0, 0]], "relaxed_in": "r²SCAN", "starting_structure": "a calculated one from the Materials Project"}, "values": {"unscreened_plasma_energy_of_free_electrons_eV": 4.8, "least_unscreened_plasma_energy_over_polarisations_eV": 4.26, "polarisation_of_plasmon_and_onset": "across c", "lowest_plasmon_eV": 12.44, "interband_onset_eV": null, "reflectance_percent": {"450 nm": 42, "550 nm": 45, "633 nm": 53, "650 nm": 55}, "permittivity_at_633_nm": {"ε1": -3.4, "ε2": 12}, "dip_in_reflectance": {"wavelength_nm": 410, "reflectance_percent": 41}, "interband_ε2": {"0.5 eV": 84, "0.75 eV": 48, "1 eV": 28, "1.25 eV": 23, "1.5 eV": 17, "2 eV": 11, "3 eV": 11, "5 eV": 8.8}, "plasmonic_quality_−ε1/ε2_at_633_nm": 0.28, "colour_CIELAB": {"L*": 74, "a*": 3, "b*": 4, "C*": 5}, "sunlight_absorbed_by_an_opaque_piece_percent": 40, "daylight_through_a_10_nm_film_percent": 37, "width_of_hyperbolic_range_eV": 0.0, "absorption_of_a_small_sphere_in_water_um2_per_um3": {"400 to 700 nm": 21, "700 to 1350 nm": 5.9}, "mean_interband_ε2_from_800_to_2500_nm": 36}, "ground_state": {"method": "r²SCAN", "program": "dft", "energy_above_hull_meV_per_atom": 0, "magnetic_order": "ferromagnetic", "kind_of_order_is_decided_in_this_method": false}, "notes_on_the_results": {"notes": ["The free electrons' plasma energy is 4.80 eV (5.0 across c and 4.3 along c). The plasmon is given for light polarised across c, where the crystal conducts best. That polarisation's ε₁ first rises through zero at 2.21 eV, but with an ε₂ of 10 that is too damped to count as a plasmon. The lowest zero that is sharp, or has little loss, is the plasmon at 12.44 eV.", "Up to 8 eV, the mean ε₂ of the transitions between bands has a local peak of 9.0 at 4.9 eV. For light polarised across c, the ε₂ of the transitions between bands is already over 1 at 0.3 eV, the lowest energy that is looked at, so no onset is given. A clear window, in which it stays under 1 just above the plasmon, is looked for only where the plasmon lies under 5 eV.", "At 633 nm, depending on the polarisation, it reflects 54% across c and 52% along c, a contrast of 2 points.", "The absorption of a small sphere of it in water has no strong, clear peak between 0.5 and 5 eV, but rises to 52 μm² per μm³ by 5 eV. The sphere's plasmon needs ε₁ near −3.5 and a small ε₂.", "From 6.26 eV to 6.71 eV, ε₁ is negative for one polarisation and positive for another, and that is the widest of several such stretches. But to count as hyperbolic it has to be larger in size than ε₂ in both, and no such range is 0.05 eV wide. Within that stretch it comes nearest at 6.48 eV, where ε is −1.2 + 5.8i across c and 0.31 + 5.7i along c.", "The remaining notes are on the crystal's structure and ground state.", "The magnetic order is undecided, since the lowest states are too close to rank with confidence."]}, "run_times": {"this_property": ["r²SCAN single point with independent-particle optics (8 atoms, 726 k-points, 92 empty bands, spin-polarised): 45 min on 4 vCPUs (AMD EPYC)."]}}